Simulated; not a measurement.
{"title": "Cl* + H* → HCl(g), at neighbouring atoms of two dimers in one row (Si–Cl and Si–H) on Si(001)-2×1, with one Sb atom just under the site", "sort": "recombinative desorption", "process": "epitaxy on Si from the vapour, or its doping, pretreatment or contamination", "equation": "Cl* + H* → HCl(g)", "surface": "Si(001)-2×1, with one Sb atom just under the site: rows of dimers, eight to a cell. It is clean but for the reacting site. The site is neighbouring atoms of two dimers in one row (Si and Si), of which the first bears Cl and the second H. In the equation, * marks a group on the surface.", "series": [{"series": "recombinative desorption, as a guest atom changes (reaction: Cl* + H* → HCl(g); crystal: Si; face: (001)-2×1; cover of the other sites: none; at neighbouring atoms of two dimers in one row (Si–Cl and Si–H))", "what_changes": "a guest atom", "here": "with one Sb atom just under the site"}, {"series": "recombinative desorption, as the reaction changes (crystal: Si; face: (001)-2×1; cover of the other sites: none; site: neighbouring atoms of two dimers in one row; a guest atom: with one Sb atom just under the site)", "what_changes": "the reaction", "here": "Cl* + H* → HCl(g), at neighbouring atoms of two dimers in one row (Si–Cl and Si–H)"}, {"series": "recombinative desorption, as the site changes (reaction: Cl* + H* → HCl(g); crystal: Si; face: (001)-2×1; cover of the other sites: none; a guest atom: with one Sb atom just under the site)", "what_changes": "the site", "here": "at neighbouring atoms of two dimers in one row (Si–Cl and Si–H)"}, {"series": "recombinative desorption, as the cover of the other sites changes (reaction: Cl* + H* → HCl(g); crystal: Si; face: (001)-2×1; a guest atom: with one Sb atom just under the site; at neighbouring atoms of two dimers in one row (Si–Cl and Si–H))", "what_changes": "the cover of the other sites", "here": "none"}], "method": {"slab": "The slab has 7 atomic layers, and was built at the bulk's r²SCAN+rVV10 lattice constants. Its lowest two layers are held, as is the underside's ending of H. The top's reconstruction and cover were chosen, and weren't tested against others. For this record DFT relaxed all but the 64 held atoms of the slab's 146 (Si₁₁₁SbH₃₃Cl), in a periodic cell of 15.37 by 15.37 Å at 90° (2.36 nm²) that is 25 Å high.", "dft": "Plane-wave PAW DFT in our DFT code, with a cutoff of 510 eV (around which the plane waves fade out), the single k-point (0.25, 0.25), Gaussian smearing of 0.02 eV and a dipole correction. Each gas is one molecule in a box, at the same cutoff. Structures were converged on r²SCAN+rVV10's own forces, to 0.03 eV/Å unless a doubt says otherwise, by our optimiser, in which a learned potential only chooses the next point. Each energy is then a single point with a search for lower electronic states, magnetic ones included. The values in HSE06-D3(BJ), rev-vdW-DF2 and RPBE are such single points on r²SCAN+rVV10's structures, and not those methods' own minima or saddles. RPBE has no dispersion term, so can put a state that dispersion binds, as it does a large adsorbed molecule, far too high.", "search": "Paths were searched with the potential PET-MAD (PET-MAD-S 1.6, learned from r²SCAN without spin), with D3(BJ) added. From 1 choice of reacting atoms it relaxed 95 poses with the bonds half made, tried to climb from 2 of them to saddles, and drove the bonds from 10 other starts, and found 12 paths, repeats included. 2 of the lowest paths were then tried in DFT. The record gives one that runs downhill from the gas if there is one, and otherwise the lowest, preferring those without side reactions. Each saddle has a negative curvature in DFT, and was followed down on both sides. A lower path, or another reaction altogether, may exist.", "zero_point_terms": "They are harmonic, from the vibrations of 9 atoms at and around the reacting bonds, with all the others held. Each is for r²SCAN+rVV10's own states, and needn't suit a method whose value is between others.", "warnings": "The optimiser's points go through the program's interface for dynamics, which can warn of a trajectory's energy whenever the search jumps to an unrelated structure. A real change of electronic state at a given structure shows against its single point, and is then listed as a doubt."}, "known_errors": ["This sort of step missed our check against measurements. Against 6 measured barriers to the desorption of H₂ from Si, Ge and diamond, and of HCl and HBr from Ge, with zero-point terms added and the lowest of our mechanisms for each, r²SCAN+rVV10 was off by 0.33 eV on average (15% of their mean size), and too high in 4. On the same structures the error was 0.34 eV (15%) in HSE06-D3(BJ), 0.43 eV (19%) in rev-vdW-DF2, 0.49 eV (21%) in RPBE. Of 8 differences over 0.3 eV between those cases, r²SCAN+rVV10 had the right sign in 8, and was off by 0.63 eV (39%) on average. Most of the references rest on desorption peaks with an assumed prefactor, and are uncertain by about 15%. The largest misses, on diamond, are each for one mechanism. ", "In 94 random steps of this kind, a second search with two to four times the tries found a path more than 0.1 eV lower, or one with no barrier, in 6, where barriers averaged 1.0 eV. Six slower ones hadn't ended, and neither search can find a mechanism that wasn't among its routes.", "On our structures, mostly of non-metals, VASP's single points repeated 133 of r²SCAN+rVV10's barriers to 0.008 eV on average (1% of their mean size), and 159 reaction energies to 0.012 eV (1%). A finer k-mesh moved such values by under 0.01 eV on average (under 1%), and by 0.17 eV at most.", "Energies are electronic ones, extrapolated to no smearing, with no zero-point, thermal or entropy terms and no spin–orbit coupling. They hold for this slab and coverage, and the slab's size wasn't varied for this case."], "doubts": ["Some of these results are doubtful; see the notes after them."], "reacting_bonds": {"site_and_mechanism": "the two groups join and leave", "bonds_to_form": ["Cl146–H145"], "bonds_to_break": ["Si15–H145"], "bonds_free_to_break_or_stay": ["Si11–Cl146"]}, "outcome": "One saddle was found on the path. The path's largest rise is from the surface before the step to the products apart.", "values": [{"quantity": "barrier", "definition": "The energy of the saddle less that of the surface before the step.", "eV": {"r²SCAN+rVV10": 2.58, "HSE06-D3(BJ)": 2.48, "rev-vdW-DF2": 2.26, "RPBE": 2.27}, "agreement": "The slab's 3 methods with dispersion span 0.32 eV, or 12% of r²SCAN+rVV10's value.", "zero_point_term_to_add_eV": {"r²SCAN+rVV10": -0.05}}, {"quantity": "reverse barrier", "definition": "The energy of the saddle less that of the path's end.", "eV": {"r²SCAN+rVV10": 0.07, "HSE06-D3(BJ)": 0.06, "rev-vdW-DF2": 0.07, "RPBE": 0.02}, "agreement": "The slab's 3 methods with dispersion span 0.01 eV.", "zero_point_term_to_add_eV": {"r²SCAN+rVV10": 0.01}}, {"quantity": "largest rise", "definition": "Each method's own largest rise from one state to a later one, between the reactants and the products, among the states that it calculated. In r²SCAN+rVV10 it's from the surface before the step to the products apart.", "eV": {"r²SCAN+rVV10": 2.92, "HSE06-D3(BJ)": 2.88, "rev-vdW-DF2": 2.59, "RPBE": 2.29}, "agreement": "The slab's 3 methods with dispersion span 0.33 eV, or 11% of r²SCAN+rVV10's value.", "zero_point_term_to_add_eV": {"r²SCAN+rVV10": -0.08}}, {"quantity": "reaction energy", "definition": "The energy of the products apart less that of the surface before the step. It's negative where the step releases energy. The surface after is the lowest of 3 relaxed forms.", "eV": {"r²SCAN+rVV10": 2.92, "HSE06-D3(BJ)": 2.88, "rev-vdW-DF2": 2.59, "RPBE": 2.29}, "agreement": "The slab's 3 methods with dispersion agree on the sign, and span 0.33 eV, or 11% of r²SCAN+rVV10's value. RPBE, without dispersion, has the same sign as r²SCAN+rVV10.", "zero_point_term_to_add_eV": {"r²SCAN+rVV10": -0.08}}, {"quantity": "reaction energy before anything leaves", "definition": "The energy of the path's end less that of the surface before the step.", "eV": {"r²SCAN+rVV10": 2.51, "HSE06-D3(BJ)": 2.41, "rev-vdW-DF2": 2.19, "RPBE": 2.25}, "agreement": "The slab's 3 methods with dispersion agree on the sign, and span 0.32 eV, or 13% of r²SCAN+rVV10's value. RPBE, without dispersion, has the same sign as r²SCAN+rVV10.", "zero_point_term_to_add_eV": {"r²SCAN+rVV10": -0.06}}, {"quantity": "desorption energy of what leaves", "definition": "The energy of the products apart less that of the path's end. It includes the surface's relaxation afterwards, and no barrier to it was searched for.", "eV": {"r²SCAN+rVV10": 0.41, "HSE06-D3(BJ)": 0.47, "rev-vdW-DF2": 0.41, "RPBE": 0.04}, "agreement": "The slab's 3 methods with dispersion agree on the sign, and span 0.06 eV, or 15% of r²SCAN+rVV10's value. RPBE, without dispersion, has the same sign as r²SCAN+rVV10.", "zero_point_term_to_add_eV": {"r²SCAN+rVV10": -0.02}}], "rate_constants": {"about": "log₁₀ of rates in s⁻¹ over one saddle at one site, by harmonic transition-state theory. Each takes its method's energies, and r²SCAN+rVV10's quantum vibrations of the atoms that the zero-point terms cover, with those under 50 cm⁻¹ raised to that. The spread is that of the methods with dispersion. It isn't the whole error, since tunnelling, other paths, anharmonic motion and the other atoms' entropy are left out. None is given where a barrier is too low for the theory, or from a molecule that the method binds by under 3kT. They haven't been checked against measurements, and aren't rates of growth or etching.", "tables": [{"of": "From the surface before the step over the saddle. The products lie above this saddle, so the whole step can be far slower.", "rates": [{"celsius": 400, "log10_per_second": {"r²SCAN+rVV10": -5.5, "HSE06-D3(BJ)": -4.7, "rev-vdW-DF2": -3.1, "RPBE": -3.2}, "spread_in_decades": 2.4}, {"celsius": 600, "log10_per_second": {"r²SCAN+rVV10": -1.1, "HSE06-D3(BJ)": -0.5, "rev-vdW-DF2": 0.7, "RPBE": 0.7}, "spread_in_decades": 1.8}, {"celsius": 800, "log10_per_second": {"r²SCAN+rVV10": 1.7, "HSE06-D3(BJ)": 2.1, "rev-vdW-DF2": 3.2, "RPBE": 3.1}, "spread_in_decades": 1.5}, {"celsius": 1000, "log10_per_second": {"r²SCAN+rVV10": 3.6, "HSE06-D3(BJ)": 4.0, "rev-vdW-DF2": 4.8, "RPBE": 4.8}, "spread_in_decades": 1.2}]}, {"of": "Backwards from the path's end over the saddle. The molecule can desorb instead, so this doesn't rank gases by how readily they react.", "rates": [{"celsius": 400, "log10_per_second": {"r²SCAN+rVV10": 11.5, "HSE06-D3(BJ)": 11.5, "rev-vdW-DF2": 11.5, "RPBE": null}, "spread_in_decades": 0.0}, {"celsius": 600, "log10_per_second": {"r²SCAN+rVV10": 11.6, "HSE06-D3(BJ)": 11.7, "rev-vdW-DF2": 11.6, "RPBE": null}, "spread_in_decades": 0.1}, {"celsius": 800, "log10_per_second": {"r²SCAN+rVV10": 11.7, "HSE06-D3(BJ)": 11.7, "rev-vdW-DF2": 11.7, "RPBE": null}, "spread_in_decades": 0.0}, {"celsius": 1000, "log10_per_second": {"r²SCAN+rVV10": 11.8, "HSE06-D3(BJ)": 11.8, "rev-vdW-DF2": 11.8, "RPBE": null}, "spread_in_decades": 0.0}]}]}, "notes": ["HSE06-D3(BJ)'s values are less sure, since the program warned of the surface before the step, the saddle, the path's end and the surface after the step (dispersion reference change, gap may close)."], "states": {"about": "All of these are r²SCAN+rVV10's, unless a key names another method. An atom's number is its place in the cell, and a bonded neighbour is any atom within about 1.3 times the sum of the covalent radii, which at a saddle can be a mere contact. Energies count from the surface before the step, with any arriving gas far away. An imaginary wavenumber is from DFT's curvature along a direction that the optimiser's model gave, so its size is a lower limit. Stiff vibrations are the harmonic ones above 1300 cm⁻¹, of the atoms around the reacting bonds alone. Bader's charges are left out where their basins were doubtful, and on a slab with covalent bonds between like atoms, where their signs can mislead. Löwdin's are on another scale, and are too positive by the electrons that their orbitals miss, as their mean shows. Atoms' moments are Hirshfeld's. A slab's gap and edges are those of the whole thin slab at its k-points, surface states and underside included, so they aren't the material's own. Those points omit Γ, so they can overstate even the slab's gap, and serve only to compare states. Where a molecule has no bound empty level, its LUMO is a state of its box. The dipole is the whole cell's, and is positive where its positive end is on top.", "in_order": [{"state": "the surface before the step", "is": "a minimum", "energy_eV": 0.0, "lengths_Å": {"Cl146–H145": 3.72, "Si15–H145": 1.49, "Si11–Cl146": 2.08}, "stiff_vibrations_per_cm": [2176], "bonded_neighbours_Å": {"Si11": "Cl146 2.08, Si27 2.36, Si12 2.42, Sb23 2.60", "Si15": "H145 1.49, Si31 2.35, Si27 2.35, Si16 2.39", "H145": "Si15 1.49", "Cl146": "Si11 2.08"}, "loewdin_charges_e": {"Si11": 0.38, "Si15": 0.18, "H145": -0.03, "Cl146": -0.23, "mean of all atoms": 0.04}, "moments_muB": {"cell": 1.0, "Si16": 0.58}, "gap_eV": {"r²SCAN+rVV10": 0.41, "HSE06-D3(BJ)": 0.75}, "band_edges_from_the_vacuum_eV": {"r²SCAN+rVV10": {"highest_filled": -5.22, "lowest_empty": -4.82}, "HSE06-D3(BJ)": {"highest_filled": -5.37, "lowest_empty": -4.62}}, "dipole_e_Å": -0.47}, {"state": "the path's start", "is": "a minimum", "energy_eV": 0.0, "lengths_Å": {"Cl146–H145": 3.72, "Si15–H145": 1.49, "Si11–Cl146": 2.08}}, {"state": "the saddle", "is": "a saddle", "energy_eV": 2.58, "lengths_Å": {"Cl146–H145": 1.33, "Si15–H145": 2.31, "Si11–Cl146": 3.64}, "angles_deg": {"Si15–H145–Cl146": 159, "Si11–Cl146–H145": 73}, "imaginary_wavenumber_per_cm": 18, "stiff_vibrations_per_cm": [2227], "bonded_neighbours_Å": {"Si11": "Si27 2.30, Si12 2.32, Sb23 2.55", "Si15": "Si16 2.35, Si31 2.37, Si27 2.37", "H145": "Cl146 1.33", "Cl146": "H145 1.33"}, "loewdin_charges_e": {"Si11": 0.2, "Si15": -0.16, "H145": 0.21, "Cl146": -0.21, "mean of all atoms": 0.04}, "moments_muB": {"cell": 1.0, "Si8": 0.22, "Si3": 0.11, "Si16": 0.11, "Si11": 0.11}, "gap_eV": {"r²SCAN+rVV10": 0.21, "HSE06-D3(BJ)": 0.34}, "dipole_e_Å": -0.49}, {"state": "the path's end", "is": "a minimum", "energy_eV": 2.51, "lengths_Å": {"Cl146–H145": 1.35, "Si15–H145": 2.31, "Si11–Cl146": 5.72}, "stiff_vibrations_per_cm": [1991], "bonded_neighbours_Å": {"Si11": "Si27 2.30, Si12 2.31, Sb23 2.55", "Si15": "Si16 2.37, Si27 2.37, Si31 2.37", "H145": "Cl146 1.35", "Cl146": "H145 1.35"}, "loewdin_charges_e": {"Si11": 0.17, "Si15": -0.17, "H145": 0.21, "Cl146": -0.15, "mean of all atoms": 0.04}, "moments_muB": {"cell": 1.0, "Si8": 0.22, "Si11": 0.15, "Si16": 0.14}, "gap_eV": {"r²SCAN+rVV10": 0.28, "HSE06-D3(BJ)": 0.43}, "dipole_e_Å": -0.4}, {"state": "the surface after the step", "is": "a minimum", "bonded_neighbours_Å": {"Si11": "Si12 2.37, Si27 2.41, Sb23 2.64", "Si15": "Si31 2.31, Si27 2.31, Si16 2.33"}, "loewdin_charges_e": {"Si11": -0.12, "Si15": 0.21, "mean of all atoms": 0.04}, "moments_muB": {"cell": 1.0, "Si12": 0.23, "Si7": 0.14}, "gap_eV": {"r²SCAN+rVV10": 0.19, "HSE06-D3(BJ)": 0.33}, "band_edges_from_the_vacuum_eV": {"r²SCAN+rVV10": {"highest_filled": -4.92, "lowest_empty": -4.73}, "HSE06-D3(BJ)": {"highest_filled": -4.86, "lowest_empty": -4.54}}, "dipole_e_Å": -0.36}, {"state": "the leaving gas", "is": "a molecule of HCl", "lengths_Å": {"Cl146–H145": 1.28}, "stiff_vibrations_per_cm": [2975], "bonded_neighbours_Å": {"H145": "Cl146 1.28", "Cl146": "H145 1.28"}, "loewdin_charges_e": {"H145": 0.28, "Cl146": -0.19, "mean of all atoms": 0.05}, "homo_lumo_gap_eV": {"r²SCAN+rVV10": 7.77, "HSE06-D3(BJ)": 8.29}}]}, "structures": {"about": "Positions in Å of the reacting groups and the atoms that hold them, with the vacuum along +z. The slab is periodic in its plane, so two bonded atoms may be printed a cell apart. The minima and saddles are r²SCAN+rVV10's.", "the path's start": "Si11 8.64 7.87 15.12; Si12 11.04 7.73 15.34; Si15 8.47 11.54 15.00; Si16 10.85 11.52 14.90; Sb23 7.76 5.74 13.93; Si27 7.83 9.63 13.78; Si31 7.80 13.42 13.75; H145 7.91 11.56 16.38; Cl146 7.70 7.90 16.98", "the saddle": "Si11 8.79 7.90 14.63; Si12 11.00 7.71 15.29; Si15 8.34 11.56 15.24; Si16 10.58 11.54 14.54; Sb23 7.73 5.68 13.93; Si27 7.81 9.79 13.76; Si31 7.79 13.36 13.80; H145 7.13 10.20 16.66; Cl146 6.40 9.17 17.06", "the path's end": "Si11 8.79 7.88 14.60; Si12 11.00 7.70 15.27; Si15 8.27 11.57 15.24; Si16 10.54 11.54 14.59; Sb23 7.74 5.66 13.92; Si27 7.78 9.77 13.78; Si31 7.79 13.37 13.77; H145 6.22 11.53 16.31; Cl146 4.97 11.51 16.81"}, "notes_on_the_results": {"doubts": ["At the saddle none of the step's own bonds is clearly forming or breaking: each is either well beyond a bond's length or little changed by the unstable mode, in which Cl146 moves most. So it's either a very loose saddle or that of another motion on the way, such as a group's turning. Values that rest on it are this path's, and a better path may lie lower."]}, "run_times": ["relaxations with the learned potential PET-MAD and D3(BJ) (146 atoms): 82 s on 8 vCPUs (AMD EPYC).", "r²SCAN+rVV10 relaxation in our DFT code, with the learned potential PET-MAD choosing the steps, 9 runs (144 to 148 atoms): 293 to 843 s each on 16 vCPUs (AMD EPYC, Intel Xeon).", "r²SCAN+rVV10 single point in our DFT code, with a search for lower electronic states, 11 runs (144 to 146 atoms): 176 to 443 s each on 16 vCPUs (AMD EPYC, Intel Xeon).", "search for the step's paths with the learned potential PET-MAD and D3(BJ) (146 atoms): 3,112 s on 16 vCPUs (AMD EPYC).", "r²SCAN+rVV10 search for saddles and their ends in our DFT code, with the learned potential PET-MAD choosing the steps (146 atoms): 8,466 s on 16 vCPUs (AMD EPYC).", "r²SCAN+rVV10 relaxation of a molecule in our DFT code, with the learned potential PET-MAD choosing the steps (2 atoms): 21 s on 8 vCPUs (AMD EPYC).", "r²SCAN+rVV10 single point of a molecule in our DFT code, with a search for lower electronic states (2 atoms): 26 s on 8 vCPUs (AMD EPYC).", "rev-vdW-DF2 single point of a molecule in our DFT code, with a search for lower electronic states (2 atoms): 20 s on 8 vCPUs (AMD EPYC).", "RPBE single point of a molecule in our DFT code, with a search for lower electronic states (2 atoms): 13 s on 8 vCPUs (AMD EPYC).", "HSE06-D3(BJ) single point of a molecule in our DFT code, with a search for lower electronic states (2 atoms): 19 s on 8 vCPUs (AMD EPYC).", "rev-vdW-DF2 single point in our DFT code, with a search for lower electronic states (146 atoms): 147 s on 16 vCPUs (AMD EPYC).", "RPBE single point in our DFT code, with a search for lower electronic states (146 atoms): 115 s on 16 vCPUs (AMD EPYC).", "HSE06-D3(BJ) single point in our DFT code, with a search for lower electronic states (146 atoms): 25 s on one H200.", "rev-vdW-DF2 single points on 3 structures in our DFT code, with a search for lower electronic states (146 atoms): 581 s on 16 vCPUs (Intel Xeon).", "RPBE single points on 3 structures in our DFT code, with a search for lower electronic states (146 atoms): 538 s on 16 vCPUs (AMD EPYC).", "HSE06-D3(BJ) single points on 3 structures in our DFT code, with a search for lower electronic states (146 atoms): 58 s on one H200.", "r²SCAN+rVV10 force constants by finite differences in our DFT code, 4 runs (144 to 146 atoms): 1,582 to 3,660 s each on 16 vCPUs (AMD EPYC, Intel Xeon).", "r²SCAN+rVV10 force constants by finite differences in our DFT code (2 atoms): 38 s on 8 vCPUs (AMD EPYC)."]}